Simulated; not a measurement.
{"film": "amorphous GeSe", "guest": "Bi", "method": "Plane-wave PAW DFT in our DFT code, at Γ, in fixed periodic cells with one added atom of the guest. Many starts were proposed by a learned potential, and r²SCAN found every structure here, with a cutoff of 330 eV, coarse grids and a held total spin. Energies are single points at those structures, with a free spin and the program's search for lower electronic states, in r²SCAN, r²SCAN+rVV10 and PBEsol at 570 eV, and in HSE06 and DD-PBE0 at 510 eV. (The cutoffs are smooth, and the program's warnings quote their upper ends, 10% higher.) Another method may prefer another site, spin or path than r²SCAN's. DD-PBE0 is PBE0 with 1/ε∞ of exact exchange, here 0.11. A full shell with a wide gap was tested for a magnetic state only in r²SCAN. There is no spin–orbit coupling, and no thermal or zero-point term. A cell's highest filled and lowest empty Kohn–Sham levels are given where they lie at the guest, shifted for its images, which can put them outside the gap.", "cells": "The film is modelled by 6 periodic cells, with no surface, which were chosen from 10 for a low energy and a wide gap. First a learned NEP potential quenched them from the melt at a median rate of about 0.5 K/ps under 0.3 GPa, and the learned PET-MAD-S 1.6 annealed those. r²SCAN, in an earlier build of our DFT code, then aged each by keeping whichever of over 100 local disturbances lowered it, and r²SCAN+rVV10 relaxed it to zero stress. This record uses 2 of them.", "check_against_measurements": "We found no measured energy of solution or charge level to check these against. In As₂Se₃, cells with Cu, Ag or Au are stablest at −1 at mid-gap, while tracers of all three drift as about +1 in the real glass. In HSE06, +1 lies under 0.1 eV higher (4% of the gap or less). The guest's Bader charge is nearly the same at both, so the glass holds the two further electrons. Ten ions' bonds in silica, two silicate glasses and As₂Se₃ were a mean of 3.7% from those in X-ray absorption, and mostly too long, which missed our mark of 3%. The measured ions have compensating charges nearby, which these lack, and six are in a glass of another composition.", "known_errors": "Cells scatter by a median 0.14 eV, and in 10 trials another seed's first search moved the stablest energy by a mean of 0.15 eV (each about 6% of a typical one), and at worst by 0.65 eV. In cells four times as large, 9 energies at charge +1 moved by a mean of 0.02 eV (about 1%), 16 at +2 by 0.10 eV (2%), and 10 at higher charges by 0.25 eV (5%), and at worst by 0.53 eV. About a tenth of charged sites have a potential that is centred away from the guest, and can be further off. VASP's r²SCAN, at the same structures, differed from 21 energies of solution by a mean of 0.04 eV (1.5%). A search twice as hard found a site over 0.1 eV lower for 16 of 81 charges, and ended that much higher for 3. Real films have rarer and deeper sites, and other defects, than a few small cells do, and their density may differ.", "film_alone": {"atoms_in_a_cell": {"Ge": 52, "Se": 52}, "density_g_per_cm3": 4.72, "r²SCAN_permittivity_at_Γ_as_a_median_of_three_cells": {"static": 15.19, "optical": 8.98}, "gap_at_Γ_eV": {"r²SCAN": 0.98, "r²SCAN+rVV10": 0.97, "PBEsol": 0.78, "HSE06": 1.33, "DD-PBE0": 1.3}}, "definitions": "An energy of solution is that of moving one atom from its own crystal (rhombohedral Bi, relaxed in each semilocal method on a dense mesh), or from the vacuum, to the lowest site found in a cell. Any electrons go to or from the middle of that method's gap. A real contact sets another Fermi level, and each eV higher adds the charge × 1 eV, so a negative energy needn't mean that the metal dissolves. A charge is the whole cell's, and needn't be the guest's oxidation state. Its images are corrected by Kumagai and Oba's scheme. Charges from −1 to +5 were tried. A learned potential relaxed over 100 starts in a cell, in its voids and its bonds, and at each charge r²SCAN relaxed the lowest few and some others. The guest replaces no atom, so a slow reaction with the film could end lower. A charge has values only if r²SCAN leaves no loose electron, hole or spin in the film in at least half of the cells, though the film's own bonds may take up or give a pair of electrons. A level under 0 or over the gap lies in a band. Two of the film's atoms count as bonded up to 0.33 Å over their covalent radii's sum, unless both are Si, Ge, B or P and they share two or more N, O or C neighbours. A bond is listed as broken or made only if their distance also changes by over 0.5 Å, and a metal's contacts with metals, Si or Ge aren't listed.", "stablest_charge_at_mid-gap": {"r²SCAN": "−1", "r²SCAN+rVV10": "−1", "PBEsol": "+1", "HSE06": "+1", "DD-PBE0": "+1"}, "its_mean_energy_of_solution_eV": {"from_its_crystal": {"r²SCAN": 0.43, "r²SCAN+rVV10": 0.23, "PBEsol": -0.03}, "from_the_free_atom": {"r²SCAN": -1.85, "r²SCAN+rVV10": -2.31, "PBEsol": -2.93, "HSE06": -1.77, "DD-PBE0": -1.96}}, "references'_moments_μB": {"the_free_atom": 3.0}, "mean_charge_levels_over_the_valence_edge_eV": {"r²SCAN": {"+5/+3": -0.38, "+3/+1": 0.15, "+1/−1": 0.45}, "r²SCAN+rVV10": {"+5/+3": -0.4, "+3/+1": 0.14, "+1/−1": 0.45}, "PBEsol": {"+5/+3": -0.4, "+3/+1": 0.06, "+1/−1": 0.45}, "HSE06": {"+5/+3": -0.17, "+3/+1": 0.3, "+1/−1": 0.67}, "DD-PBE0": {"+5/+3": -0.17, "+3/+1": 0.31, "+1/−1": 0.66}}, "methods_agree_on": {"the_stablest_charge": false, "the_sign_from_its_crystal": false, "the_sign_from_the_free_atom": true}, "by_charge": {"−1": {"mean_from_its_crystal_eV": {"r²SCAN": 0.43, "r²SCAN+rVV10": 0.23, "PBEsol": 0.1}, "mean_from_the_free_atom_eV": {"r²SCAN": -1.85, "r²SCAN+rVV10": -2.31, "PBEsol": -2.81, "HSE06": -1.75, "DD-PBE0": -1.93}, "r²SCAN_lowest_sites": {"cell 1": {"from_its_crystal_eV": 0.39, "charge_correction_in_that_eV": 0.09, "film's_bonds_changed": {"broken": {"Ge–Se": 2}}, "neighbours_Å": "Se 2.67, Ge 2.75, Ge 2.95", "guest's_Bader_charge_e": 0.47, "cell's_moment_μB": 0, "atoms_within_3.6_Å_of_the_guest_xyz": "Se -1.03 -2.46 0.18; Ge -2.65 0.62 0.36; Ge 0.31 0.29 2.92"}, "cell 2": {"from_its_crystal_eV": 0.48, "charge_correction_in_that_eV": 0.07, "film's_bonds_changed": {"broken": {"Ge–Se": 2, "Ge–Ge": 1}, "made": {"Ge–Se": 2}}, "neighbours_Å": "Se 2.73, Ge 2.79, Se 2.80, Se 3.06, Se 3.08", "guest's_Bader_charge_e": 0.92, "cell's_moment_μB": 0, "atoms_within_3.6_Å_of_the_guest_xyz": "Se 0.72 2.37 -1.16; Ge 2.72 -0.62 0.18; Se 0.08 -1.53 -2.34; Se 0.36 2.05 2.25; Se -1.45 -2.49 1.12; Ge -2.94 -0.05 -1.70"}}}, "+1": {"mean_from_its_crystal_eV": {"r²SCAN": 0.52, "r²SCAN+rVV10": 0.31, "PBEsol": -0.03}, "mean_from_the_free_atom_eV": {"r²SCAN": -1.76, "r²SCAN+rVV10": -2.23, "PBEsol": -2.93, "HSE06": -1.77, "DD-PBE0": -1.96}, "r²SCAN_lowest_sites": {"cell 1": {"from_its_crystal_eV": 0.5, "charge_correction_in_that_eV": 0.11, "film's_bonds_changed": {"broken": {"Ge–Se": 3, "Ge–Ge": 1}, "made": {"Ge–Se": 3}}, "neighbours_Å": "Ge 2.77, Ge 2.77, Se 2.87, Se 3.15", "guest's_Bader_charge_e": 0.73, "cell's_moment_μB": 0, "atoms_within_3.6_Å_of_the_guest_xyz": "Ge 1.06 -0.64 2.47; Ge 0.73 -2.66 -0.32; Se -2.19 -1.62 0.92; Se 2.97 0.98 -0.37; Se -2.45 0.27 -2.25; Se -0.78 3.25 0.85"}, "cell 2": {"charge_correction_in_that_eV": 0.07, "film's_bonds_changed": {"broken": {"Ge–Se": 2}, "made": {"Ge–Se": 1}}, "neighbours_Å": "Se 2.71, Se 2.77, Ge 2.79, Se 3.03, Se 3.06", "guest's_Bader_charge_e": 0.94, "cell's_moment_μB": 0, "atoms_within_3.6_Å_of_the_guest_xyz": "Se 0.94 2.27 -1.16; Se -0.06 -1.39 -2.40; Ge 2.71 -0.66 0.09; Se 0.38 2.04 2.20; Se -1.26 -2.59 1.06; Ge -2.94 0.14 -1.87"}}}, "+2": {"mean_from_its_crystal_eV": {"r²SCAN": 1.05, "r²SCAN+rVV10": 0.84, "PBEsol": 0.5}, "mean_from_the_free_atom_eV": {"r²SCAN": -1.23, "r²SCAN+rVV10": -1.71, "PBEsol": -2.4, "HSE06": -1.16, "DD-PBE0": -1.43}, "r²SCAN_lowest_sites": {"cell 1": {"from_its_crystal_eV": 1.1, "charge_correction_in_that_eV": 0.33, "film's_bonds_changed": {"broken": {"Ge–Se": 3, "Ge–Ge": 1}, "made": {"Ge–Se": 4}}, "neighbours_Å": "Ge 2.76, Ge 2.77, Se 2.86, Se 3.20", "guest's_Bader_charge_e": 0.71, "cell's_moment_μB": 1.0, "atoms_within_3.6_Å_of_the_guest_xyz": "Ge 1.07 -0.65 2.46; Ge 0.69 -2.65 -0.39; Se -2.18 -1.63 0.86; Se 3.02 1.02 -0.30; Se -2.36 0.31 -2.33; Se -0.66 3.43 0.66"}, "cell 2": {"from_its_crystal_eV": 0.99, "charge_correction_in_that_eV": 0.31, "film's_bonds_changed": {"broken": {"Ge–Ge": 1, "Ge–Se": 2}, "made": {"Ge–Se": 3}}, "neighbours_Å": "Se 2.77, Se 2.83, Ge 2.92, Se 3.08, Ge 3.27", "guest's_Bader_charge_e": 0.76, "cell's_moment_μB": 1.0, "guest's_Hirshfeld_moment_μB": 0.18, "atoms_within_3.6_Å_of_the_guest_xyz": "Se -0.06 -2.75 0.35; Se -0.25 0.10 2.82; Ge 2.88 -0.41 -0.24; Se -0.40 0.88 -2.92; Ge -1.23 -1.96 2.30; Ge 1.89 2.85 -0.03"}}}, "+3": {"mean_from_its_crystal_eV": {"r²SCAN": 1.21, "r²SCAN+rVV10": 1.01, "PBEsol": 0.64}, "mean_from_the_free_atom_eV": {"r²SCAN": -1.07, "r²SCAN+rVV10": -1.54, "PBEsol": -2.26, "HSE06": -1.05, "DD-PBE0": -1.27}, "r²SCAN_lowest_sites": {"cell 1": {"from_its_crystal_eV": 1.21, "charge_correction_in_that_eV": 0.68, "film's_bonds_changed": {"broken": {"Ge–Se": 3}, "made": {"Ge–Se": 3}}, "neighbours_Å": "Se 2.69, Se 2.80, Se 2.82, Se 3.21, Se 3.26", "guest's_Bader_charge_e": 1.07, "cell's_moment_μB": 0, "atoms_within_3.6_Å_of_the_guest_xyz": "Se -1.09 2.03 -1.37; Se -1.19 -1.99 -1.58; Se 2.34 -0.74 -1.39; Se 2.32 2.07 0.81; Se 0.84 -2.57 1.83"}, "cell 2": {"from_its_crystal_eV": 1.2, "charge_correction_in_that_eV": 0.7, "film's_bonds_changed": {"broken": {"Ge–Ge": 1, "Ge–Se": 2}, "made": {"Ge–Se": 3}}, "neighbours_Å": "Se 2.74, Se 2.77, Ge 2.85, Se 3.19", "guest's_Bader_charge_e": 0.89, "cell's_moment_μB": 0, "atoms_within_3.6_Å_of_the_guest_xyz": "Se -0.37 -2.59 0.80; Se -0.43 0.69 2.65; Ge 2.84 0.17 0.15; Se -0.63 1.74 -2.60; Ge -1.49 -1.41 2.59; Se 1.37 -1.52 -2.82"}}}, "+5": {"mean_from_its_crystal_eV": {"r²SCAN": 2.95, "r²SCAN+rVV10": 2.77, "PBEsol": 2.22}, "mean_from_the_free_atom_eV": {"r²SCAN": 0.67, "r²SCAN+rVV10": 0.23, "PBEsol": -0.68, "HSE06": 0.62, "DD-PBE0": 0.37}, "r²SCAN_lowest_sites": {"cell 1": {"from_its_crystal_eV": 3.03, "charge_correction_in_that_eV": 1.52, "film's_bonds_changed": {"broken": {"Ge–Se": 3, "Ge–Ge": 1}, "made": {"Ge–Se": 6}}, "neighbours_Å": "Se 2.85, Se 2.91, Se 2.92, Se 2.99, Se 3.01, Se 3.25", "guest's_Bader_charge_e": 1.16, "cell's_moment_μB": 0, "atoms_within_3.6_Å_of_the_guest_xyz": "Se -2.42 -1.33 -0.70; Se -1.00 2.15 -1.69; Se -1.12 0.86 2.56; Se 1.01 -0.64 -2.74; Se 0.94 -2.27 1.74; Se 2.30 2.29 0.24"}, "cell 2": {"from_its_crystal_eV": 2.88, "charge_correction_in_that_eV": 1.89, "film's_bonds_changed": {"broken": {"Ge–Ge": 1, "Ge–Se": 2}, "made": {"Ge–Se": 4}}, "neighbours_Å": "Ge 2.83, Se 2.86, Se 2.95, Se 2.99, Se 3.00", "guest's_Bader_charge_e": 0.99, "cell's_moment_μB": 0, "atoms_within_3.6_Å_of_the_guest_xyz": "Ge 0.48 2.76 -0.39; Se 2.41 0.04 1.54; Se 1.74 0.00 -2.38; Se -1.52 0.95 2.39; Se -2.65 0.69 -1.22; Ge 0.96 -3.18 -0.42"}}}}, "charges_with_no_value": {"0": "In r²SCAN much of the spin lies in the film, away from the guest, in most or all of the cells.", "+4": "In r²SCAN a hole lies in the film, or in a new bond between its anions, in most or all of the cells."}, "doubts": ["Some of these results are doubtful; see the notes after them."], "notes_on_the_results": {"doubts": ["No lower charge than the stablest was tried.", "At charge −1, the cells' sites rank quite differently in PBEsol than in r²SCAN, so the mean there is probably too high, and its levels unsure.", "At charge +2 in cell 1, in r²SCAN, r²SCAN+rVV10 and PBEsol, a hole lies in the film, or in a new bond between its anions.", "At charge +2 in cell 1, in HSE06 and DD-PBE0, much of the spin lies in the film, away from the guest.", "At charge +2 in cell 2, in PBEsol, an electron lies in the film, away from the guest."]}, "run_times": ["the guest's starting places, by geometry alone, 2 runs: 7 to 8 s each on 4 vCPUs (AMD EPYC 9755).", "relaxations with a learned potential, and not DFT, 28 runs (105 atoms): 2 to 15 s each on one shared H100.", "relaxations at each charge, in r²SCAN at the searches' cutoff, in our DFT code, 2 runs (105 atoms): 291 to 317 s each on one H100.", "single points in r²SCAN, then r²SCAN+rVV10, then PBEsol, with the search for lower states, in our DFT code, 12 runs (104 to 105 atoms): 242 to 1,813 s each on 8 vCPUs (AMD EPYC, AMD EPYC 9755).", "single points in HSE06, then DD-PBE0, with the search for lower states, in our DFT code, 2 runs (104 atoms): 42 to 49 s each on one H200.", "single points in HSE06, then DD-PBE0, with the search for lower states, in our DFT code, 10 runs (105 atoms): 44 to 78 s each on one H100.", "relaxations of the film with the guest taken out, in r²SCAN at the searches' cutoff, in our DFT code, 2 runs (104 atoms): 1,156 to 2,025 s each on 4 vCPUs (AMD EPYC 9755).", "single points in r²SCAN, with the search for lower states, in our DFT code, 2 runs (104 atoms): 507 to 771 s each on 8 vCPUs (AMD EPYC 9755).", "relaxations at each charge, in r²SCAN at the searches' cutoff, in our DFT code (105 atoms): 1,312 s on 4 vCPUs (AMD EPYC 9755).", "the free atom in r²SCAN, in our DFT code (1 atoms): 50 s on 8 vCPUs (AMD EPYC).", "the free atom in r²SCAN+rVV10, in our DFT code (1 atoms): 84 s on 8 vCPUs (AMD EPYC).", "the free atom in PBEsol, in our DFT code (1 atoms): 26 s on 8 vCPUs (AMD EPYC).", "the free atom in HSE06, in our DFT code (1 atoms): 40 s on 8 vCPUs (AMD EPYC).", "the free atom in DD-PBE0, in our DFT code (1 atoms): 36 s on 8 vCPUs (AMD EPYC 9755).", "the guest's own crystal, relaxed in r²SCAN, in our DFT code (2 atoms): 26 s on 8 vCPUs (AMD EPYC).", "the guest's own crystal, relaxed in r²SCAN+rVV10, in our DFT code (2 atoms): 35 s on 8 vCPUs (AMD EPYC).", "the guest's own crystal, relaxed in PBEsol, in our DFT code (2 atoms): 16 s on 8 vCPUs (AMD EPYC)."]}